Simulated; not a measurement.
{"formula": "MoPd6Al", "space_group": "P4/mmm", "property": "plasma frequency and Fermi velocity", "method": {"name": "r²SCAN", "program": "The DFT code and BoltzTraP2 26.3.1", "known_error": "In our tests on 28 metals, its plasma frequencies missed the measured ones by 13% in the median and were mostly too high, most of all in the magnets Fe and FeSn, at 1.7 and 2.6 times the measured."}, "notes": ["BoltzTraP2 interpolated the bands from 225 irreducible k-points. The sums over the Fermi surface are at 300 K, without spin–orbit coupling. The plasma frequency is Drude's, unscreened. All electrons are taken to have one mean free path λ, which isn't calculated. Correlations that make electrons heavier are left out.", "These are the figures of the magnetic order that is given, and can change much with that order.", "The remaining notes are on the crystal's structure and ground state.", "r²SCAN can give a metal moments that are too large, or that the real one lacks, and can choose the wrong order."], "values": {"plasma_frequency_eV": 2.88, "rms_fermi_velocity_1e5_m_per_s": 3.35, "resistivity_times_mean_free_path_1e-16_ohm_m2": 22.2, "lowest_plasma_frequency_eV": 1.79, "highest_plasma_frequency_eV": 3.29, "resistivity_times_mean_free_path_along_best_axis_1e-16_ohm_m2": 17.5, "resistivity_times_mean_free_path_along_worst_axis_1e-16_ohm_m2": 48.6}, "structure": {"cell": {"a": 3.888, "c": 7.79}, "sites": [["Mo", "1a", 0, 0, 0], ["Pd", "1c", 0.5, 0.5, 0], ["Pd", "1d", 0.5, 0.5, 0.5], ["Pd", "4i", 0, 0.5, 0.2491], ["Al", "1b", 0, 0, 0.5]], "relaxed_in": "r²SCAN", "starting_structure": "a calculated one from the Alexandria database"}, "ground_state": {"method": "r²SCAN", "program": "dft", "energy_above_hull_meV_per_atom": 47, "magnetic_order": "antiferromagnetic"}, "notes_on_the_results": {"notes": ["The plasma frequency is 3.29 eV in the ab plane and 1.79 along c, with a root mean square of 2.88. On their own k-mesh, these sums have 0.42 states per eV and atom at the Fermi level.", "The resistivity times λ is 17.5 × 10⁻¹⁶ Ω m² in the ab plane and 48.6 along c, with a harmonic mean of 22.2."]}, "run_times": {"this_property": ["r²SCAN single point with band energies, 7 runs (16 atoms, 392 k-points, spin-polarised): from 24 s (bands at 44 k-points) to 51 s (bands at 160 k-points) on 16 vCPUs (AMD EPYC), summing to 4.9 min.", "BoltzTraP2, band interpolation and Boltzmann transport, 3 runs (16 atoms, 26 bands): from 5 s (44 irreducible k-points) to 7 s (225 irreducible k-points) on 4 vCPUs (AMD EPYC), summing to 17 s.", "Together these used 79 vCPU-minutes."]}}